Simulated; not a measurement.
{"formula": "BaCu2GeS4", "space_group": "P3_121", "property": "the gap in a hybrid made for molecules, with unscreened exchange at long range", "method": {"name": "a long-range corrected hybrid, starting from the crystal as relaxed in r²SCAN", "program": "dft", "settings": {"hybrid": "CAM-B3LYP"}, "run_in": "CAM-B3LYP", "as_run": ["The DFT code calculated the crystal as relaxed in r²SCAN, with no atom moved, in CAM-B3LYP, which has 19% exact exchange at short range and 65% at long range, with parameters fitted to molecules."], "in_general": "CAM-B3LYP (Yanai et al., 2004) and LC-ωPBE (Vydrov and Scuseria, 2006) lack a crystal's screening. Spin–orbit coupling and zero-point motion are left out. Allowing for those, in our tests CAM-B3LYP's gaps were 1 to 3 eV too wide in semiconductors and main-group oxides, and LC-ωPBE's 4 to 5, reaching 5 and 7 with partly filled d shells. CAM-B3LYP was within about 1 eV in alkali halides and alkaline-earth fluorides. The DFT code gives the levels and the moments. Our own scripts find the band edges, taking levels between the k-mesh's points from a like hybrid of shorter range."}, "notes": ["The DFT code calculated the crystal as relaxed in r²SCAN, with no atom moved, in CAM-B3LYP, which has 19% exact exchange at short range and 65% at long range, with parameters fitted to molecules."], "structure": {"cell": {"a": 6.229, "c": 15.446}, "sites": [["Ba", "3a", 0.4318, 0, "1/3"], ["Cu", "6c", 0.0684, 0.4218, 0.4221], ["Ge", "3b", 0.2886, 0, "5/6"], ["S", "6c", 0.0461, 0.5306, 0.0528], ["S", "6c", 0.0944, 0.7632, 0.498]], "relaxed_in": "r²SCAN", "starting_structure": "a measured one from the Crystallography Open Database"}, "values": {"band_gap_by_CAM-B3LYP_in_eV": 5.14}, "notes_on_the_results": {"notes": ["Band gap (CAM-B3LYP): 5.14 eV, direct, at Γ. r²SCAN's own gap is 1.46 eV, and direct."], "on_the_method": {"caveats": ["It was published in P3₁, but has P3₁21 within 0.1 Å."]}}, "run_times": {"this_calculation": ["CAM-B3LYP single point (24 atoms, 36 k-points): 2.5 min on 16 vCPUs (AMD EPYC).", "The DFT code, double-range-separated hybrid single point with band energies (24 atoms, 36 k-points, bands at 4 k-points): 5.7 min on 16 vCPUs (AMD EPYC).", "Together these used 2.2 vCPU-hours."]}}